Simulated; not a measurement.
{"formula": "CaLaMgNbO6", "space_group": "Cm", "property": "infrared spectrum", "method": {"name": "r²SCAN, from the harmonic vibrations at Γ and the Born charges", "program": "dft", "known_error": "In our tests of r²SCAN on 200 measured infrared and Raman lines of 41 crystals, half of the frequencies were within 1.6% and nine in ten within 7%, soft ones worst, but no intensity was compared with a measurement."}, "notes": ["By symmetry, the optical modes are 16A′ + 11A″, seen in both Raman and infrared spectra.", "Only a few kinds of bond are examined in naming a mode's motion, so it may also stretch others.", "The lines are at their harmonic, transverse frequencies. Stability away from Γ wasn't calculated. Intensities are areas, averaged over directions and for a mole of the formula as it's written. A relative one has the largest as 100. Brackets give the direction of the field that is absorbed. Only the main shares of the kinetic energy are given.", "The remaining notes are on the crystal's structure and ground state.", "In a wide-gap oxide of Ti, V, Nb, Ta, Mo or W, the gap in r²SCAN is typically 0 to 15% below the measured edge of absorption, by our tests."], "caution": "Some of these results are doubtful; see the notes after them.", "structure": {"cell": {"a": 9.667, "b": 5.579, "c": 5.591, "beta": 125.25}, "sites": [["Ca", "2a", 0, 0, 0], ["La", "2a", 0.4983, 0, 0.4675], ["Mg", "2a", 0.7498, 0, 0.2305], ["Nb", "2a", 0.248, 0, 0.7293], ["O", "2a", 0.0082, 0, 0.5885], ["O", "2a", 0.4931, 0, 0.8812], ["O", "4b", 0.1979, 0.2443, 0.4315], ["O", "4b", 0.3032, 0.2488, 0.0255]], "relaxed_in": "r²SCAN", "starting_structure": "a calculated one from the Alexandria database"}, "values": {"infrared_active_lines": 27, "strongest_line_cm-1": 277, "its_intensity_km_per_mol": 1623, "total_intensity_km_per_mol": 10642, "highest_polar_longitudinal_frequency_cm-1": 775, "lines": [{"frequency_cm-1": 77, "symmetry": "A″ (∥ b)", "relative_intensity": 31, "raman_active": true, "kinetic_energy": "O 67%, Ca 30%"}, {"frequency_cm-1": 99, "symmetry": "A″ (∥ b)", "relative_intensity": 1, "raman_active": true, "kinetic_energy": "O 70%, Ca 15%"}, {"frequency_cm-1": 106, "symmetry": "A″ (∥ b)", "relative_intensity": 15, "raman_active": true, "kinetic_energy": "O 64%, La 28%"}, {"frequency_cm-1": 147, "symmetry": "A′ (⊥ b)", "relative_intensity": 24, "raman_active": true, "kinetic_energy": "La 62%, O 21%"}, {"frequency_cm-1": 173, "symmetry": "A′ (⊥ b)", "relative_intensity": 12, "raman_active": true, "kinetic_energy": "La 60%"}, {"frequency_cm-1": 180, "symmetry": "A″ (∥ b)", "relative_intensity": 0, "raman_active": true, "kinetic_energy": "O 57%, Ca 25%, La 17%"}, {"frequency_cm-1": 190, "symmetry": "A′ (⊥ b)", "relative_intensity": 34, "raman_active": true, "kinetic_energy": "Ca 80%"}, {"frequency_cm-1": 225, "symmetry": "A′ (⊥ b)", "relative_intensity": 23, "raman_active": true, "kinetic_energy": "Ca 71%, O 17%"}, {"frequency_cm-1": 227, "symmetry": "A″ (∥ b)", "relative_intensity": 6, "raman_active": true, "kinetic_energy": "O 74%, Ca 17%"}, {"frequency_cm-1": 249, "symmetry": "A″ (∥ b)", "relative_intensity": 29, "raman_active": true, "kinetic_energy": "O 90%"}, {"frequency_cm-1": 277, "symmetry": "A′ (⊥ b)", "relative_intensity": 100, "raman_active": true, "kinetic_energy": "O 43%, Nb 33%, Mg 22%"}, {"frequency_cm-1": 298, "symmetry": "A′ (⊥ b)", "relative_intensity": 2, "raman_active": true, "kinetic_energy": "O 89%"}, {"frequency_cm-1": 308, "symmetry": "A″ (∥ b)", "relative_intensity": 55, "raman_active": true, "kinetic_energy": "O 59%, Nb 38%"}, {"frequency_cm-1": 317, "symmetry": "A′ (⊥ b)", "relative_intensity": 92, "raman_active": true, "kinetic_energy": "O 43%, Nb 37%, Mg 19%"}, {"frequency_cm-1": 346, "symmetry": "A′ (⊥ b)", "relative_intensity": 40, "raman_active": true, "kinetic_energy": "Mg 56%, O 22%, Nb 21%", "motion": "stretches Mg–O"}, {"frequency_cm-1": 379, "symmetry": "A′ (⊥ b)", "relative_intensity": 9, "raman_active": true, "kinetic_energy": "O 95%"}, {"frequency_cm-1": 383, "symmetry": "A″ (∥ b)", "relative_intensity": 8, "raman_active": true, "kinetic_energy": "Mg 87%", "motion": "stretches Mg–O"}, {"frequency_cm-1": 392, "symmetry": "A′ (⊥ b)", "relative_intensity": 15, "raman_active": true, "kinetic_energy": "Mg 77%", "motion": "stretches Mg–O"}, {"frequency_cm-1": 411, "symmetry": "A″ (∥ b)", "relative_intensity": 0, "raman_active": true, "kinetic_energy": "O 98%"}, {"frequency_cm-1": 436, "symmetry": "A′ (⊥ b)", "relative_intensity": 0, "raman_active": true, "kinetic_energy": "O 96%"}, {"frequency_cm-1": 452, "symmetry": "A′ (⊥ b)", "relative_intensity": 3, "raman_active": true, "kinetic_energy": "O 100%"}, {"frequency_cm-1": 536, "symmetry": "A′ (⊥ b)", "relative_intensity": 13, "raman_active": true, "kinetic_energy": "O 99%", "motion": "stretches Nb–O and Mg–O"}, {"frequency_cm-1": 558, "symmetry": "A″ (∥ b)", "relative_intensity": 3, "raman_active": true, "kinetic_energy": "O 99%", "motion": "stretches Nb–O and Mg–O"}, {"frequency_cm-1": 560, "symmetry": "A′ (⊥ b)", "relative_intensity": 36, "raman_active": true, "kinetic_energy": "O 95%", "motion": "stretches Nb–O"}, {"frequency_cm-1": 572, "symmetry": "A″ (∥ b)", "relative_intensity": 58, "raman_active": true, "kinetic_energy": "O 95%", "motion": "stretches Nb–O and Mg–O"}, {"frequency_cm-1": 610, "symmetry": "A′ (⊥ b)", "relative_intensity": 47, "raman_active": true, "kinetic_energy": "O 95%", "motion": "stretches Nb–O and Mg–O"}, {"frequency_cm-1": 775, "symmetry": "A′ (⊥ b)", "relative_intensity": 0, "raman_active": true, "kinetic_energy": "O 100%", "motion": "stretches Nb–O and Mg–O"}]}, "ground_state": {"method": "r²SCAN", "program": "dft", "energy_above_hull_meV_per_atom": 6, "magnetic_order": "none"}, "notes_on_the_results": {"notes": ["The second strongest line, at 317 cm⁻¹, is 92% as strong as the strongest, so a small error could make them change places.", "The Born charges, as means over directions and each element's atoms, are 2.48 for Ca, 4.25 for La, 2.52 for Mg, 6.07 for Nb and −2.55 for O. A line's dipole needn't follow from the mean Born charges, since their principal values run from −3.89 to −1.62 for O."]}, "run_times": {"this_property": ["r²SCAN DFPT Γ-point phonons, permittivity and Born charges with their ground state (10 atoms, 4×4×4 k-mesh, further k-points of its own for the field's response): 22 s on 16 vCPUs (Intel Xeon).", "r²SCAN DFPT Γ-point phonons with their ground state (10 atoms, 300 k-points): 31 s on 16 vCPUs (AMD EPYC).", "Together these used 14 vCPU-minutes."]}}